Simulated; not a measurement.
{"formula": "Zr5Co2Ge", "space_group": "I4/mcm", "property": "Bader charges", "method": {"name": "r²SCAN, with Bader's analysis of the density", "program": "our DFT code", "known_error": "In our tests on over 100 crystals, our DFT code's and VASP's mean charges of an element differed by 0.01 e in the median, and by about 0.3 e at most, in perchlorates, where our DFT code's match a calculation with all the electrons."}, "notes": ["Sites are numbered by element in the order of the structure's list, and are given only where an element's atoms differ by 0.05 e or more.", "A Bader charge is not an oxidation state: in a salt it's usually smaller, and in an alloy it also counts how the atoms share the space.", "Our own script averages the atoms' charges, and gives any maximum of the density on a bond between two like atoms of a non-metal or metalloid to those atoms.", "Electrons between the atoms, as in an electride, count as an atom's unless the density has a maximum there.", "The remaining notes are on the crystal's structure and ground state.", "r²SCAN puts the magnetic metals Cr, Fe and Co too low in energy beside many of their compounds, so one that has been made can seem unstable, most of all where that element is among its competing phases."], "caution": "The crystal's structure or ground state is in some doubt; see the notes after the results.", "values": {"mean_charges_e": {"Zr": 1.12, "Co": -1.76, "Ge": -2.07}, "charges_of_unlike_sites_e": {"Zr1": 1.04, "Zr2": 1.14}, "mean_basin_volumes_Å3": {"Zr": 16.7, "Co": 19.8, "Ge": 26.5}}, "structure": {"cell": {"a": 6.65, "c": 13.504}, "sites": [["Zr", "4c", 0, 0, 0], ["Zr", "16l", 0.1605, 0.6605, 0.1459], ["Co", "8h", 0.3654, 0.8654, 0], ["Ge", "4a", 0, 0, 0.25]], "relaxed_in": "r²SCAN", "starting_structure": "a calculated one from the Alexandria database"}, "ground_state": {"method": "r²SCAN", "program": "our DFT code", "energy_above_hull_meV_per_atom": 123, "magnetic_order": "antiferromagnetic", "kind_of_order_is_decided_in_this_method": false}, "notes_on_the_results": {"notes": ["The remaining notes are on the crystal's structure and ground state.", "The magnetic order is undecided, since the lowest states are too close to rank with confidence. DFT often gives a metal weak moments that the real one lacks, so this one's may not be real."]}, "run_times": {"this_property": ["Our DFT code, r²SCAN single point with Bader charges (32 atoms, 144 k-points, spin-polarised): 3.7 min on 16 vCPUs (Intel Xeon)."]}}